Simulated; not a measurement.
{"formula": "AsOBr", "space_group": "C2", "property": "refractive index and optical absorption", "method": {"name": "r²SCAN+rVV10 by independent particles, moved to HSE06's gap, without excitons, local fields, phonons or spin–orbit coupling", "program": "dft", "known_error": "In our tests on 54 crystals with direct gaps over 1.2 eV, it missed the refractive index measured below the gap by 3% on average, while Abbe numbers were about a quarter too high, and absorption near the edge was often only half the measured."}, "notes": ["Local fields would lower the index and the absorption most for light polarised perpendicular to its chains.", "The onsets share the error of HSE06's gap. In our tests on 150 semiconductors to which it gave 1 to 4 eV, HSE06 missed the measured gap by 0.3 eV on average, and was up to about 1 eV too narrow in ionic ones.", "Coordinates of k are in the reciprocal axes of the conventional cell.", "The remaining notes are on the crystal's structure and ground state.", "The gap in r²SCAN+rVV10 is typically 20 to 30% too narrow, by our tests."], "structure": {"cell": {"a": 10.725, "b": 4.467, "c": 6.105, "beta": 105.38}, "sites": [["As", "4c", 0.2042, 0, 0.3112], ["O", "4c", 0.2303, 0.38, 0.3992], ["Br", "4c", 0.1029, 0.4412, 0.8174]], "relaxed_in": "r²SCAN+rVV10", "starting_structure": "a guess, made by putting other elements into another crystal's structure, and relaxing or resizing it with learned potentials"}, "values": {"refractive_index_at_long_wavelengths": 2.02, "electronic_permittivity": 4.09, "refractive_index_at_589_nm": 2.1, "refractive_index_at_589_nm_by_polarisation": {"at 43° from c": 1.9, "along b": 1.96, "at 27° from a": 2.4}, "birefringence_at_long_wavelengths": 0.415, "birefringence_at_589_nm": 0.503, "abbe_number": 17, "onset_of_direct_absorption_at_1_per_μm_eV": 3.62, "onset_above_band_gap_eV": 0.0, "onset_of_direct_absorption_at_10_per_μm_eV": 4.05, "direct_absorption_at_589_nm_per_μm": 0, "efficiency_of_an_ideal_solar_cell_0.5_μm_thick_by_direct_absorption_percent": 0.8}, "ground_state": {"method": "r²SCAN+rVV10", "program": "dft", "energy_above_hull_meV_per_atom": 1, "magnetic_order": "none"}, "notes_on_the_results": {"notes": ["Every transition is moved up by 0.69 eV, which makes the least direct gap 3.62 eV, as in HSE06. That is also its band gap.", "The transition across r²SCAN+rVV10's least direct gap, at the zone-boundary point k = (1, 0, −0.5), is allowed: its Kane energy 2|p|²/m is 3.27 eV, as a mean over polarisations.", "Some polarisation reaches 1 per μm at 3.62 eV, and at 4.38 eV all of them do, a spread of 0.76 eV. The first polarisation lies at 19° from a and the last at 41° from c, 83° apart.", "Up to 11 eV, the mean ε₂, smoothed by 0.1 eV, has peaks of 5.0 at 6.0 eV and 4.4 at 8.9 eV.", "The remaining notes are on the crystal's structure and ground state.", "The crystal's relaxation began in space group P1 with 6 atoms in the primitive cell, and ended within 0.03 Å of the higher symmetry of space group C2."]}, "run_times": {"this_property": ["HSE06 single point with band energies (6 atoms, 72 k-points, bands at 1 k-point): 9 s on 16 vCPUs (Intel Xeon).", "r²SCAN+rVV10 single point with independent-particle optics (6 atoms, 128 k-points, 55 bands, k·p interpolation between the k-points): 29 s on 4 vCPUs (AMD EPYC).", "r²SCAN+rVV10 single point with independent-particle optics (6 atoms, 128 k-points, 1 k-point for the optics, 13 empty bands): 24 s on 4 vCPUs (AMD EPYC).", "Together these used 5.9 vCPU-minutes."]}}